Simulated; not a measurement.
{"formula": "VSb2Se4", "space_group": "C2/m", "property": "Mössbauer parameters", "of": {"nucleus": "121Sb"}, "method": {"name": "r²SCAN+rVV10", "program": "dft", "known_error": "In our tests its isomer shifts missed 16 measured ones by 0.5 mm/s on average, and its quadrupole couplings missed 83 measured ones of various elements, three of them Sb's, by 10% in the median."}, "notes": ["The parameters are for atoms at rest. Velocities are for the γ ray of 37.13 keV. The coupling is eQVzz, for the ground level's tabulated quadrupole moment Q of −543 mb (Stone, IAEA, INDC(NDS)-0833, 2021). A site's number counts its element's sites in the structure's order.", "The hyperfine field rests on the calculated magnetic order, leaves out its orbital and dipolar parts, and isn't given as a value. At Sb in Pd₂MnSb it was 15% too large (Phys. Rev. C 13, OSTI 7362589).", "The isomer shift is against InSb, from the density at the nucleus by a straight line that is fitted to the measured shifts of 16 sites. In our tests that line put InSb itself at +0.47 mm/s, and not at zero. How well it ranks similar crystals hasn't been tested.", "Spin–orbit coupling is left out, which can move the gradients at and beside Sb. In our tests it moved some heavy elements' by next to nothing, and Bi's in Bi₂Se₃ by over half.", "The gradients are those of the magnetic state, whose order, uneven filling of the orbitals or slight distortion can give a site a gradient or an asymmetry that the structure's symmetry forbids.", "The remaining notes are on the crystal's structure and ground state.", "Without a U, the gap in r²SCAN+rVV10 of a compound with moments on an open d shell can be several times too narrow.", "r²SCAN+rVV10 can choose the wrong magnetic order, or give one to a crystal that really has none."], "structure": {"cell": {"a": 13.001, "b": 3.927, "c": 15.703, "beta": 114.04}, "sites": [["V", "2a", 0, 0, 0], ["V", "2c", 0, 0, 0.5], ["Sb", "4i", 0.2313, 0, 0.3738], ["Sb", "4i", 0.3569, 0, 0.1335], ["Se", "4i", 0.0122, 0, 0.1703], ["Se", "4i", 0.1593, 0, 0.6738], ["Se", "4i", 0.3493, 0, 0.9637], ["Se", "4i", 0.3926, 0, 0.5427]], "relaxed_in": "r²SCAN+rVV10", "starting_structure": "a guess, made by putting other elements into another crystal's structure, and relaxing or resizing it with learned potentials"}, "values": {"sites": {"Sb1": {"isomer_shift_mm_per_s": -6.21, "quadrupole_coupling_mm_per_s": 7.07, "Vzz_1e21_V_per_m2": -16.1, "asymmetry": 0.16, "Vzz_axis": "at 37° to its shortest bond (to Se)", "contact_hyperfine_field_T": null}, "Sb2": {"isomer_shift_mm_per_s": -5.65, "quadrupole_coupling_mm_per_s": 9.82, "Vzz_1e21_V_per_m2": -22.4, "asymmetry": 0.17, "Vzz_axis": "at 31° to its shortest bond (to Se)", "contact_hyperfine_field_T": null}}, "mean_isomer_shift_mm_per_s": -5.93}, "ground_state": {"method": "r²SCAN+rVV10", "program": "dft", "energy_above_hull_meV_per_atom": 43, "magnetic_order": "ferromagnetic"}, "notes_on_the_results": {"notes": ["At Sb1 the calculation gives a contact hyperfine field of −17.0 T, counted as positive along the crystal's net spin moment.", "At Sb2 the calculation gives a contact hyperfine field of −16.6 T, counted as positive along the crystal's net spin moment.", "By Löwdin's projections, Sb1's valence shell holds 1.89 s and 2.48 p electrons, of which the p orbital along the axis of Vzz holds 0.91 electrons, and the two across it 0.78 each on average; Sb2's valence shell holds 1.88 s and 2.50 p electrons, of which the p orbital along the axis of Vzz holds 0.96 electrons, and the two across it 0.77 each on average. These counts move charge from anions to cations, so they compare only between sites with like neighbours, and to about 0.03 electron. In our tests an imbalance of under 0.2 electron followed the gradient poorly. In a few test crystals an s electron was worth about −19 mm/s of shift, and a p electron +1."]}, "run_times": {"this_property": ["r²SCAN+rVV10 single point with electric field gradients (14 atoms, 120 k-points, spin-polarised): 31 s on 16 vCPUs (AMD EPYC).", "r²SCAN+rVV10 single point (14 atoms, 120 k-points, spin-polarised): 53 s on 16 vCPUs (AMD EPYC).", "Together these used 22 vCPU-minutes."]}}